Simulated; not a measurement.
{"formula": "K2Mg3SiAs4", "space_group": "C222", "property": "Bader charges", "method": {"name": "r²SCAN+rVV10, with Bader's analysis of the density", "program": "our DFT code", "known_error": "In our tests on over 100 crystals, our DFT code's and VASP's mean charges of an element differed by 0.01 e in the median, and by about 0.3 e at most, in perchlorates, where our DFT code's match a calculation with all the electrons."}, "notes": ["A Bader charge is not an oxidation state: in a salt it's usually smaller, and in an alloy it also counts how the atoms share the space.", "Our own script averages the atoms' charges, and gives any maximum of the density on a bond between two like atoms of a non-metal or metalloid to those atoms.", "The remaining notes are on the crystal's structure and ground state.", "The gap in r²SCAN+rVV10 is typically 20 to 30% too narrow, by our tests."], "structure": {"cell": {"a": 6.022, "b": 14.05, "c": 6.024}, "sites": [["K", "4k", 0.25, 0.25, 0.2589], ["Mg", "2a", 0, 0, 0], ["Mg", "2b", 0, 0.5, 0], ["Mg", "2c", 0.5, 0, 0.5], ["Si", "2d", 0, 0, 0.5], ["As", "8l", 0.2265, 0.1055, 0.7269]], "relaxed_in": "r²SCAN+rVV10", "starting_structure": "a calculated one, made by putting other elements into a structure from the Materials Project or the Crystallography Open Database and relaxing it with the learned potential PET-OMat"}, "values": {"mean_charges_e": {"K": 0.81, "Mg": 1.59, "Si": 0.78, "As": -1.79}, "mean_basin_volumes_Å3": {"K": 23.2, "Mg": 6.7, "Si": 15.8, "As": 43.2}}, "ground_state": {"method": "r²SCAN+rVV10", "program": "our DFT code", "energy_above_hull_meV_per_atom": 10, "magnetic_order": "none"}, "run_times": {"this_property": ["Our DFT code, r²SCAN+rVV10 single point with Bader charges (10 atoms, 144 k-points): 31 s on 4 vCPUs (Intel Xeon)."]}}